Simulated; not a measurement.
{"formula": "C20H22F4O6S2", "space_group": "C2", "property": "refractive index and optical absorption", "method": {"name": "r²SCAN+rVV10 by independent particles, moved to HSE06's gap, without excitons, local fields, phonons or spin–orbit coupling", "program": "dft", "known_error": "In our tests on three crystals of molecules or rare-gas atoms the refractive index was 6 to 9% too high, partly because their relaxed cells are denser than the measured ones."}, "notes": ["Local fields, which are strong in a molecule or a molecular ion, would lower the index most along its bonds, and can halve the birefringence, though they hardly changed a carbonate's.", "The onsets rest on HSE06's gap, which is too narrow in such crystals, and leave out excitons, which lower a real edge and so take back much of that error, or reverse it. In our two tests, that gap lay 0.3 and 0.4 eV above the measured edge of absorption.", "Coordinates of k are in the reciprocal axes of the conventional cell.", "The remaining notes are on the crystal's structure and ground state.", "In a crystal of molecules, the gap in r²SCAN+rVV10 was typically 35 to 45% narrower than by G₀W₀ in our tests."], "structure": {"cell": {"a": 24.088, "b": 5.489, "c": 7.87, "beta": 96.44}, "sites": [["C", "4c", 0.0099, -0.0184, 0.0947], ["C", "4c", 0.0438, 0.2035, 0.1533], ["C", "4c", 0.0688, 0.1819, 0.3367], ["C", "4c", 0.159, 0.4053, 0.6645], ["C", "4c", 0.169, 0.1893, 0.7551], ["C", "4c", 0.1735, 0.7216, 0.1353], ["C", "4c", 0.2027, 0.5609, 0.6349], ["C", "4c", 0.2236, 0.1315, 0.8181], ["C", "4c", 0.2318, 0.7849, 0.2073], ["C", "4c", 0.2432, 1, 0.3007], ["H", "4c", 0.0176, 0.3654, 0.1386], ["H", "4c", 0.0257, 0.9666, 0.831], ["H", "4c", 0.0383, 0.1109, 0.4158], ["H", "4c", 0.1056, 0.0646, 0.349], ["H", "4c", 0.1346, 0.0711, 0.777], ["H", "4c", 0.1496, 0.6488, 0.2339], ["H", "4c", 0.1509, 0.8817, 0.0826], ["H", "4c", 0.1731, 0.583, 0.0357], ["H", "4c", 0.1942, 0.7301, 0.5661], ["H", "4c", 0.2093, 0.124, 0.3202], ["H", "4c", 0.2319, 0.965, 0.8905], ["O", "4c", 0.0523, 0.3392, 0.6714], ["O", "4c", 0.0847, 0.4268, 0.3921], ["O", "4c", 0.0858, 0.7491, 0.5953], ["S", "4c", 0.0903, 0.489, 0.5904], ["F", "4c", 0.0428, 0.773, 0.1276], ["F", "4c", 0.0872, 0.2348, 0.0499]], "relaxed_in": "r²SCAN+rVV10", "starting_structure": "a measured one from the Crystallography Open Database"}, "values": {"refractive_index_at_long_wavelengths": 1.66, "electronic_permittivity": 2.77, "refractive_index_at_589_nm": 1.69, "refractive_index_at_589_nm_by_polarisation": {"at 10° from c": 1.59, "along b": 1.7, "at 17° from a": 1.78}, "birefringence_at_long_wavelengths": 0.171, "birefringence_at_589_nm": 0.197, "abbe_number": 31, "onset_of_direct_absorption_at_1_per_μm_eV": 5.26, "onset_above_band_gap_eV": 0.03, "onset_of_direct_absorption_at_10_per_μm_eV": 5.27, "direct_absorption_at_589_nm_per_μm": 0, "efficiency_of_an_ideal_solar_cell_0.5_μm_thick_by_direct_absorption_percent": 0.0}, "ground_state": {"method": "r²SCAN+rVV10", "program": "dft", "energy_above_hull_meV_per_atom": 248, "magnetic_order": "none"}, "notes_on_the_results": {"notes": ["Every transition is moved up by 0.78 eV, which makes the least direct gap 5.26 eV, as in HSE06. The band gap in HSE06 is 5.24 eV, and without phonons nothing is absorbed between the two.", "The transition across r²SCAN+rVV10's least direct gap, at a point near k = (0.17, 0.43, 0), is weak: its Kane energy 2|p|²/m is 0.34 eV, as a mean over polarisations. The first transition at that point whose mean Kane energy is 1 eV or more lies 0.05 eV higher. But absorption is strong just above that gap, so the transition across the least direct gap doesn't describe the edge.", "Up to 12 eV, the mean ε₂, smoothed by 0.1 eV, has peaks of 4.5 at 5.5 eV and 3.7 at 6.0 eV.", "The remaining notes are on the crystal's structure and ground state.", "Its volume ends 7% smaller than in the measured structure from which it began. The calculation leaves out thermal and zero-point expansion."]}, "run_times": {"this_property": ["HSE06 single point with band energies (54 atoms, 15 k-points, bands at 8 k-points): 66 s on 16 vCPUs (AMD EPYC).", "r²SCAN+rVV10 single point with independent-particle optics (54 atoms, 36 k-points, 217 bands, k·p interpolation between the k-points): 42 s on 16 vCPUs (AMD EPYC).", "r²SCAN+rVV10 single point with independent-particle optics (54 atoms, 36 k-points, 1 k-point for the optics, 81 empty bands): 37 s on 16 vCPUs (AMD EPYC).", "Together these used 39 vCPU-minutes."]}}